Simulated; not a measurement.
{"material": "amorphous Si₇₉H₂₁ at 2.191 g/cm³", "nominal_atomic_percent": {"H": 21.0, "Si": 79.0}, "how_its_cells_were_made": "Learned potentials (NEPs) cooled 6 melts of about 114 atoms (starting temperature 2100 to 2200 K) at 4.5 to 78 K/ps, at the stated density. Of several coolings of each, the amorphous one of lowest energy was annealed by the learned potential PET-MAD. The amorphous ones were 6 from NEP89. VASP, in r²SCAN+rVV10 without spin, then relaxed each glass's atoms at 0 K. Springs hindered gas molecules from forming while it was hot. The density is an input. So fast a quench leaves far more dangling bonds than a real film has, and the composition may really crystallise or unmix.", "cell": "Number 5 of 6. One cell's values scatter about the glass's.", "atoms_in_the_cell": {"H": 24, "Si": 91}, "structure": {"method": "A learned potential's quench, last relaxed in r²SCAN+rVV10 by our DFT code.", "cubic_cell_side_angstrom": 12.505, "positions_angstrom": {"H": [[4.96, 12.11, 2.16], [4.29, 3.17, 11.7], [4.71, 10.35, 0.81], [5.6, 2.0, 0.97], [5.1, 4.19, 0.84], [5.64, 7.93, 2.76], [3.33, 4.86, 8.16], [1.91, 6.86, 2.77], [5.71, 2.95, 9.26], [6.08, 10.02, 2.6], [2.95, 11.55, 2.28], [1.68, 5.0, 0.37], [4.67, 5.46, 2.75], [2.93, 9.51, 1.94], [5.91, 2.04, 11.07], [8.34, 11.78, 0.5], [3.15, 2.76, 1.0], [2.09, 12.28, 4.66], [3.68, 5.25, 4.22], [3.7, 8.4, 3.42], [5.78, 1.38, 3.28], [3.35, 5.97, 0.68], [1.47, 5.51, 4.6], [6.56, 4.63, 11.49]], "Si": [[11.36, 8.39, 1.96], [8.42, 5.6, 6.2], [8.2, 7.88, 10.87], [6.65, 6.74, 9.54], [1.21, 0.0, 12.21], [7.9, 12.33, 3.49], [9.1, 3.43, 5.93], [3.04, 5.04, 9.62], [5.55, 4.37, 2.25], [8.76, 1.39, 9.24], [4.32, 10.42, 10.28], [11.22, 6.66, 3.55], [1.96, 0.09, 1.95], [7.09, 2.9, 8.68], [9.8, 9.49, 8.06], [7.33, 8.72, 0.29], [9.55, 5.93, 11.3], [11.61, 10.24, 3.38], [7.13, 12.05, 12.17], [11.91, 4.19, 8.8], [6.52, 1.69, 12.36], [10.75, 7.37, 7.95], [11.96, 3.2, 4.51], [1.22, 11.23, 7.66], [7.32, 6.66, 4.42], [11.04, 4.93, 0.4], [1.97, 9.02, 8.08], [3.99, 5.2, 5.68], [5.38, 12.04, 8.94], [10.17, 1.61, 11.06], [10.52, 10.28, 11.76], [4.12, 7.14, 0.17], [5.39, 7.04, 5.72], [7.89, 0.31, 5.77], [12.18, 2.2, 9.95], [6.08, 7.29, 1.49], [0.84, 5.75, 9.92], [2.65, 8.98, 0.59], [8.54, 8.66, 4.83], [7.8, 5.1, 8.39], [1.78, 8.24, 5.9], [1.24, 2.28, 11.68], [7.05, 2.45, 6.39], [12.15, 0.99, 5.1], [3.36, 1.64, 6.77], [2.15, 10.52, 11.33], [9.39, 9.42, 1.18], [9.82, 5.22, 2.43], [12.18, 9.26, 5.39], [6.05, 8.04, 7.71], [9.98, 5.45, 9.08], [0.25, 7.86, 9.13], [3.62, 1.26, 9.06], [0.89, 5.85, 3.19], [4.86, 3.01, 5.71], [12.22, 2.92, 0.89], [0.95, 3.58, 2.78], [1.24, 0.75, 8.85], [4.46, 6.72, 10.38], [0.19, 4.09, 6.62], [7.53, 5.55, 2.04], [4.86, 2.53, 3.47], [7.73, 9.47, 6.91], [11.45, 10.81, 7.01], [1.77, 5.84, 6.15], [11.32, 12.38, 12.14], [1.05, 1.91, 6.79], [0.02, 12.34, 3.14], [10.33, 2.11, 7.59], [5.68, 10.28, 12.2], [7.57, 11.96, 9.89], [9.77, 3.31, 3.73], [2.83, 12.01, 5.94], [4.7, 10.82, 5.2], [0.03, 9.26, 11.02], [9.24, 10.4, 3.32], [11.12, 0.94, 1.66], [10.54, 7.58, 5.58], [0.54, 8.01, 0.42], [2.82, 2.24, 2.36], [0.59, 5.81, 12.26], [3.88, 8.63, 4.88], [9.02, 1.61, 2.33], [10.28, 0.2, 6.26], [5.78, 11.38, 3.15], [7.85, 4.72, 12.27], [6.34, 11.34, 6.81], [4.1, 8.57, 8.95], [8.93, 10.01, 10.08], [3.25, 2.98, 10.67], [8.65, 2.57, 0.17]]}}, "density": {"method": "It's an input.", "g_per_cm3": 2.19}, "pressure": {"method": "The static pressure at that density, in r²SCAN+rVV10 by our DFT code.", "known_error": "It was within 1.5 GPa of VASP's in 19 films. It depends on the quench, and isn't a prediction of a deposited film's stress.", "gpa": 2.1}, "thermal_conductivity": {"method": "Calculated by the harmonic theory of Allen and Feldman, in r²SCAN+rVV10 without spin, by our plane-wave PAW DFT code. That relaxed the cell's atoms again at its volume, to 0.003 eV/Å, and found its force constants by perturbation theory, at 500 eV and the k-point (¼, ¼, ¼). They were interpolated to 4×4×4 wavevectors. The long-ranged forces of the Born charges are left out in this cell, where the filled and empty levels at that k-point, which may be a defect's, lie within 0.5 eV, and the levels there are smeared by 0.05 eV. A mode's diffusivity sums its couplings to the others by the heat flux, and we gave that sum's delta function a Gaussian's standard deviation of 1.2 meV, which is four spacings of the lower half of the modes. The modes have Bose–Einstein statistics, and the structure is frozen at every temperature. Anharmonicity, the long free paths of sound waves, any electrons' heat and a film's interfaces are left out.", "known_error": "It failed its check, and can read far too low. For 17 films of silicon nitride, silicon and carbon at room temperature, it gave a median 0.7 of the measured value, and 0.4 to 1.0 for eight in ten. It told them apart no better than one constant does. Hydrogenated silicon came out at a third of the measured value, and a bulk diamond-like carbon at under a tenth. Three carbon films read 0.8 to 1.5 at room temperature, and 0.4 to 0.9 at 100 K.", "cautions": ["Some of these results are doubtful; see the notes after them."], "at_300_k_w_per_m_k": 0.658, "along_x_y_and_z_at_300_k_w_per_m_k": [0.707, 0.685, 0.583], "by_temperature_w_per_m_k": {"100 K": 0.397, "150 K": 0.516, "200 K": 0.587, "250 K": 0.63, "300 K": 0.658, "400 K": 0.689, "500 K": 0.706, "600 K": 0.715}, "notes_on_the_results": {"cautions": ["In this cell, halving or doubling the Gaussian changes the value at 100 K by 11%."]}}, "run_times": ["r²SCAN+rVV10 relaxation, perturbation theory and Allen–Feldman sums in our DFT code (115 atoms): 1,056 s on 16 vCPUs (AMD EPYC)."]}